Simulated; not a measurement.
{"formula": "Ba3DyRu2O9", "space_group": "P6_3/mmc", "property": "relaxed structure and formation energy", "method": {"name": "r²SCAN", "program": "our DFT code", "known_error": "On compounds of trivalent lanthanides with 4f in the core in our tests, it missed measured volumes by 1.5% and five formation enthalpies by 0.1 eV per atom on average. Its competing phases and elements may have used one too. Put on one zero, their energies agreed within 0.13 meV per atom in nine of ten, but about one magnetic run in fifty ended in another state."}, "notes": ["A learned potential took the relaxation's first steps, and DFT finished it. No distortion of lower symmetry was looked for, except any that an order of spins or orbitals brings, so the crystal may be unstable against one.", "The hull is built from a list of measured and predicted phases of these elements, in the same method. Most of those were relaxed by a learned potential and then loosely by DFT, which in a few left the potential's cell as it was.", "A label such as Ba1 counts that element's sites, in the structure's order.", "The formation energy is relative to bcc Ba, hcp Dy (taken without spin, though weak 5d moments would lower that metal by about 20 meV per atom in r²SCAN with 4f frozen), hcp Ru and O₂ molecules.", "Our list of phases has no other structure of this formula, so none was compared.", "Dy is calculated as trivalent, with its 4f electrons held in the core, so their moment and levels are left out. Its PAW file is pslibrary's, regenerated with an added f projector that was set by agreement with VASP.", "Holding 4f in the core leaves false steps in formation energy from one lanthanide to the next. In our tests against measurement, and relative to La₂O₃, the sesquioxides in plain r²SCAN are bound too weakly by 0.4 eV for each Pr, 0.25 for Nd and 0.1 for Sm, and too strongly by up to 0.1 for Tb to Er and 0.2 for Tm. Gd's and Lu's, with 4f in the valence, are 0.15 and 0.2 too weak on that scale. The steps are smaller in alloys. The energy above the hull mostly cancels these steps. A frozen 4f shell overstates the lanthanides' contraction. In our r²SCAN tests against measured cells, insulators' volumes were typically 2% too large with Pr or Nd and 1 to 2% too small with Dy to Tm, against 0.5% too large with Y, La or Lu.", "The calculation leaves out spin–orbit coupling, which is strong on Ru, and can change or remove the moments, and with them the order and any gap.", "r²SCAN can choose the wrong magnetic order, or give one to a crystal that really has none."], "caution": "Some of these results are doubtful; see the notes after them.", "structure": {"cell": {"a": 5.911, "c": 14.463}, "sites": [["Ba", "2b", 0, 0, 0.25], ["Ba", "4f", "1/3", "2/3", 0.0982], ["Dy", "2a", 0, 0, 0], ["Ru", "4f", "1/3", "2/3", 0.6617], ["O", "6h", 0.5111, 0.0222, 0.25], ["O", "12k", 0.1758, 0.3516, 0.5886]], "relaxed_in": "r²SCAN", "before_relaxation": {"source": "a measured one from the Crystallography Open Database", "space_group": "P6_3/mmc", "cell": {"a": 5.881, "c": 14.506}, "sites": [["Ba", "2b", 0, 0, 0.25], ["Ba", "4f", "1/3", "2/3", 0.0947], ["Dy", "2a", 0, 0, 0], ["Ru", "4f", "1/3", "2/3", 0.6629], ["O", "6h", 0.513, 0.026, 0.25], ["O", "12k", 0.1761, 0.3522, 0.5885]]}}, "values": {"formation_energy_eV_per_atom": -2.527, "energy_above_hull_meV_per_atom": 0, "band_gap_eV": 0.7, "gap_is_direct": false, "least_direct_gap_eV": 0.82, "density_g_per_cm3": 6.99, "volume_Å3_per_atom": 14.59, "magnetic_order_without_4f_moments": "antiferromagnetic", "kind_of_order_is_decided_in_this_method": true, "net_moment_without_4f_moments_μB_per_formula_unit": 0.0, "dimensions_of_bonding": 3, "is_polar": false, "nearest_neighbours_Å": {"Ru–O": 1.93, "Dy–O": 2.21, "Ba–O": 2.85}, "neighbours": {"Ba1": "12 O (6 at 2.95 and 6 at 2.96 Å) [BaO₁₂ anticuboctahedron]", "Ba2": "12 O (3 at 2.85, 6 at 2.96 and 3 at 3.15 Å) [BaO₁₂ cuboctahedron]", "Dy": "6 O at 2.21 Å [DyO₆ octahedron]", "Ru": "6 O (3 at 1.93 and 3 at 2.04 Å) and 1 Ru at 2.55 Å [RuO₆ octahedron, angles 85 to 93°]", "O1": "2 Ru at 2.04 Å (77° apart) and 4 Ba (2 at 2.85 and 2 at 2.96 Å)", "O2": "1 Ru at 1.93 Å, 1 Dy at 2.21 Å and 4 Ba (1 at 2.95, 2 at 2.96 and 1 at 3.15 Å)"}, "shortest_distances_of_other_pairs_Å": {"Ba–Ru": 3.53, "Ba–Dy": 3.62}, "lowest_mixture_of_other_formulas": [{"formula": "Ba2DyRuO6", "space_group": "Fm-3m", "share_of_atoms": 0.667, "formation_energy_eV_per_atom": -2.764, "structure_is_by_analogy": true}, {"formula": "BaRuO3", "space_group": "P6_3/mmc", "share_of_atoms": 0.333, "formation_energy_eV_per_atom": -2.047, "structure_is_from": "the Materials Project"}], "energy_above_that_mixture_meV_per_atom": -2}, "measured": ["Measured at an unlisted temperature: a = 5.881 Å and c = 14.506 Å (Zeitschrift für Naturforschung B 51, 79, 1996; COD 2002740). The relaxed volume is 0.7% larger. In the measured cell, the relaxed fractional coordinates put every atom within 0.06 Å of its measured place.", "Measured: volume 14.48 Å³/atom (diffraction)."], "notes_on_the_results": {"notes": ["Through its 12 O, Ba1 shares faces with 6 Ba, 2 Dy and 6 Ru, and corners with 12 Ba. Through its 12 O, Ba2 shares faces with 7 Ba, 3 Dy and 4 Ru, and corners with 9 Ba and 3 Ru. Through its 6 O, Dy shares faces with 8 Ba, and corners with 6 Ru. Through its 6 O, Ru shares faces with 7 Ba and 1 Ru, and corners with 3 Ba and 3 Dy.", "The relaxed crystal is itself among the listed phases, one from the Materials Project, and the Materials Project or the COD lists a sample in its space group.", "The band gap is indirect, from K to A. The least direct gap lies at L.", "Without a U, the gap in r²SCAN of a compound with moments on an open d shell can be several times too narrow."]}, "run_times": {"relaxation_and_ground_state": ["The learned potential PET-OMat, first guess at the structure, which DFT may not use (30 atoms): 8 s on 4 vCPUs (AMD EPYC).", "Our DFT code, r²SCAN single point, 5 runs (30 atoms): from 16 s (50 k-points, light settings) to 44 s (50 k-points, spin-polarised, light settings) on 4 vCPUs (AMD EPYC), summing to 2.5 min.", "Our DFT code, r²SCAN single point, 11 runs: from 9 s (30 atoms, 50 k-points, spin-polarised, light settings) to 48 s (60 atoms, 36 k-points, spin-polarised, light settings) on 16 vCPUs (AMD EPYC), summing to 4.9 min.", "Our DFT code, r²SCAN relaxation, 4 runs (30 atoms): from 14 s (50 k-points, 6 steps) to 45 s (147 k-points, spin-polarised, 5 steps) on 16 vCPUs (AMD EPYC), summing to 98 s.", "Our DFT code, r²SCAN single point with band energies, 2 runs (30 atoms, 147 k-points, spin-polarised): 51 s (bands at 31 k-points) and 70 s (bands at 47 k-points) on 16 vCPUs (AMD EPYC).", "Together these used 2.5 vCPU-hours."]}}